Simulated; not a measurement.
{"formula": "C12H16CdK2N12O16", "space_group": "C2/m", "property": "Bader charges", "method": {"name": "r²SCAN+rVV10, with Bader's analysis of the density", "program": "our DFT code", "known_error": "In our tests on over 100 crystals, our DFT code's and VASP's mean charges of an element differed by 0.01 e in the median, and by about 0.3 e at most, in perchlorates, where our DFT code's match a calculation with all the electrons."}, "notes": ["Sites are numbered by element in the order of the structure's list, and are given only where an element's atoms differ by 0.05 e or more.", "A Bader charge is not an oxidation state: in a salt it's usually smaller, and in an alloy it also counts how the atoms share the space.", "Our own script averages the atoms' charges, and gives any maximum of the density on a bond between two like atoms of a non-metal or metalloid to those atoms.", "The remaining notes are on the crystal's structure and ground state.", "The gap in r²SCAN+rVV10 is typically 20 to 30% too narrow, by our tests."], "values": {"mean_charges_e": {"K": 0.91, "Cd": 1.37, "C": 1.97, "O": -1.26, "N": -1.34, "H": 0.58}, "charges_of_unlike_sites_e": {"C1": 2.02, "C2": 2.02, "C3": 1.94, "C4": 1.95, "H1": 0.61, "H2": 0.54, "H3": 0.54, "H4": 0.64}, "mean_basin_volumes_Å3": {"K": 19.9, "Cd": 14.6, "C": 3.8, "O": 17.1, "N": 12.6, "H": 1.9}}, "structure": {"cell": {"a": 10.458, "b": 16.111, "c": 6.831, "beta": 97.85}, "sites": [["K", "4i", 0.3574, 0, 0.2171], ["Cd", "2a", 0, 0, 0], ["C", "4g", 0, 0.3164, 0], ["C", "4h", 0, 0.3176, 0.5], ["C", "8j", 0.1021, 0.1855, 0.5927], ["C", "8j", 0.1044, 0.1842, 0.0889], ["O", "4g", 0, 0.3923, 0], ["O", "4h", 0, 0.3935, 0.5], ["O", "4i", 0.1044, 0, 0.3308], ["O", "4i", 0.1928, 0, 0.8614], ["O", "8j", 0.1988, 0.1496, 0.6805], ["O", "8j", 0.2021, 0.1483, 0.1713], ["N", "4g", 0, 0.1425, 0], ["N", "4h", 0, 0.1432, 0.5], ["N", "8j", 0.1007, 0.2711, 0.591], ["N", "8j", 0.1013, 0.27, 0.0887], ["H", "8j", 0.071, 0.0487, 0.3935], ["H", "8j", 0.178, 0.302, 0.6699], ["H", "8j", 0.1789, 0.3014, 0.1649], ["H", "8j", 0.1981, 0.0493, 0.7785]], "relaxed_in": "r²SCAN+rVV10", "starting_structure": "a measured one from the Crystallography Open Database"}, "ground_state": {"method": "r²SCAN+rVV10", "program": "our DFT code", "energy_above_hull_meV_per_atom": 0, "magnetic_order": "none"}, "notes_on_the_results": {"notes": ["The basins leave out 2% of the cell, where the density is under 0.001 electrons per bohr³."]}, "run_times": {"this_property": ["Our DFT code, r²SCAN+rVV10 single point with Bader charges (59 atoms, 80 k-points): 37 s on 16 vCPUs (AMD EPYC)."]}}